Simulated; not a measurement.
{"formula": "Sr3Ir4Sn13", "space_group": "Pm-3n", "property": "vacancy", "of": {"defect": "Ir vacancy", "charge": 0}, "method": {"name": "r²SCAN supercell, relaxed in a fixed cell", "program": "dft", "known_error": "In 25 pure metals the vacancy's energy was 0.3 eV from the measured one on average and up to 1.1 eV off; no alloy or metallic compound was checked, and of magnetic compounds only two oxides, whose O vacancies were 0.3 and 0.9 eV too high."}, "notes": ["It is in a supercell of 80 atoms that repeats every 14.0 Å.", "In the compound the chemical potential of Ir is at most its element's, and wherever it is lower, the vacancy costs less by as much.", "The values leave out spin–orbit coupling."], "caution": "Some of these results are doubtful; see the notes after them.", "values": {"formation_energy_with_its_atom_put_in_its_element_eV": 2.05, "the_same_with_no_atom_moved_eV": 2.35, "element_as": "fcc Ir (space group Fm-3m)", "change_of_net_moment_muB": 0.0}, "structure": {"cell": {"a": 9.872}, "sites": [["Sr", "6c", 0.25, 0, 0.5], ["Ir", "8e", 0.25, 0.25, 0.25], ["Sn", "2a", 0, 0, 0], ["Sn", "24k", 0, 0.1524, 0.2989]], "relaxed_in": "r²SCAN", "starting_structure": "a calculated one from the Materials Project"}, "ground_state": {"method": "r²SCAN", "program": "dft", "energy_above_hull_meV_per_atom": 0, "magnetic_order": "none"}, "notes_on_the_results": {"notes": ["Another defect let the crystal relax to a form that is 3 meV per atom lower, so the crystal may be unstable, though in a metal so small a gain may come from the sampling of k-points.", "Relaxing moves the nearest atoms: 6 Sn by 0.04 Å inwards.", "The vacancy is set against the supercell relaxed without it, which lies 0.15 eV under the undistorted crystal. A learned potential (PET-OMat) gave DFT its first guess, and found no other low minimum by pushing the atoms around this vacancy."]}, "run_times": {"this_property": ["The learned potential PET-OMat, relaxations of a supercell with a vacancy (79 atoms, 1 defect position): 79 s on 16 vCPUs (AMD EPYC).", "r²SCAN relaxation in a fixed cell, 2 runs (2×2×2 k-mesh): 39 s (80 atoms, 5 steps) and 55 s (79 atoms, 6 steps) on 16 vCPUs (Intel Xeon).", "r²SCAN single point, 6 runs: from 37 s (79 atoms, 2×2×2 k-mesh) to 7.3 min (79 atoms, 5×5×5 k-mesh) on 16 vCPUs (Intel Xeon), summing to 19 min.", "r²SCAN single point (40 atoms, 16 k-points): 33 s on 4 vCPUs (Intel Xeon).", "Together these used 5.8 vCPU-hours.", "Its runs, timed or not, include those on the perfect crystal, but not any shared ones behind its element's energy."]}}